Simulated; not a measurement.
{"formula": "MgFeTi4O10", "space_group": "Amm2", "property": "dielectric response", "method": {"name": "r²SCAN+U (U = 2.5 eV on Fe and 1.4 eV on Ti) finite displacements for the vibrations and the Born charges, by forces and Berry phases, and HSE06 perturbation theory for the electronic permittivity, at 0 K, in its magnetic order and averaged over that order's domains", "program": "dft", "known_error": "In our tests of this method on magnetic insulators in which HSE06 gave a value, most of them with a U, the electronic permittivity was typically 5% from the measured one (12 crystals, whose mean errors reached 10%), and the static one typically 7% (15, many measured at room temperature, whose mean errors reached 21%)."}, "notes": ["Perturbation theory here doesn't take r²SCAN with spin, so the electronic permittivity is HSE06's, on the same structure.", "The indices and the reflectance, at normal incidence, hold well below the gap and above the vibrations, and the polarisability is by Clausius and Mossotti's relation. A single permittivity is a mean over directions, and the single index and the reflectance follow from the mean electronic permittivity. The principal indices are listed lowest first, and the birefringence is their spread.", "Tensors have x along a and y in the plane of a and b, and a Born tensor is that of the atom at its site's listed position, with a row for each direction of the field. An element's sites are numbered in the structure's order.", "The listed frequencies are harmonic, at Γ and transverse, with each degenerate set given once. Stability away from Γ wasn't calculated.", "The static permittivity is for a cell that keeps its shape, so it leaves out any part from a piezoelectric strain.", "The remaining notes are on the crystal's structure and ground state.", "In our tests on oxides, the gap in r²SCAN with a U missed measured ones by 0.5 eV on average, and was about as often too wide as too narrow.", "r²SCAN+U can choose the wrong magnetic order, or give one to a crystal that really has none."], "caution": "Some of these results are doubtful; see the notes after them.", "values": {"static_permittivity": 21.8, "electronic_permittivity": 4.67, "ionic_permittivity": 17.1, "refractive_index": 2.16, "principal_refractive_indices": [2.124, 2.157, 2.204], "birefringence": 0.081, "reflectance_below_the_gap": 0.135, "electronic_polarisability_Å3_per_formula_unit": 24.2, "static_permittivity_tensor": [[25.5, 0, 0], [0, 21.2, 0], [0, 0, 18.6]], "electronic_permittivity_tensor": [[4.51, 0, 0], [0, 4.65, 0], [0, 0, 4.86]], "born_charges_e": [{"site": "Mg", "mean": 2.32, "tensor": [[2.75, 0, 0], [0, 1.8, 0], [0, 0, 2.4]]}, {"site": "Fe", "mean": 2.18, "tensor": [[2.56, 0, 0], [0, 1.76, 0], [0, 0, 2.2]]}, {"site": "Ti1", "mean": 5.33, "tensor": [[5.03, 0, -1.16], [0, 5.7, 0], [-0.38, 0, 5.26]]}, {"site": "Ti2", "mean": 5.3, "tensor": [[4.42, 0, -0.68], [0, 5.83, 0], [-0.58, 0, 5.66]]}, {"site": "O1", "mean": -2.76, "tensor": [[-4.74, 0, 0], [0, -1.85, 0], [0, 0, -1.68]]}, {"site": "O2", "mean": -2.52, "tensor": [[-3.58, 0, 0], [0, -2.2, 0], [0, 0, -1.77]]}, {"site": "O3", "mean": -2.29, "tensor": [[-2.32, 0, 0.32], [0, -0.99, 0], [0.26, 0, -3.57]]}, {"site": "O4", "mean": -2.84, "tensor": [[-1.68, 0, -0.27], [0, -4.69, 0], [-0.47, 0, -2.15]]}, {"site": "O5", "mean": -2.82, "tensor": [[-1.55, 0, -0.27], [0, -4.69, 0], [-0.23, 0, -2.23]]}, {"site": "O6", "mean": -2.28, "tensor": [[-2.39, 0, 0.07], [0, -0.91, 0], [0.14, 0, -3.55]]}], "infrared_active_frequencies_cm-1": [115, 141, 167, 181, 190, 205, 220, 221, 257, 265, 275, 284, 285, 289, 290, 316, 329, 341, 352, 375, 384, 392, 424, 439, 444, 451, 459, 491, 492, 516, 530, 563, 626, 627, 641, 710, 740, 764, 780], "permittivity_that_each_adds": [0.08, 0.07, 0.04, 0.0, 0.49, 0.05, 0.13, 0.89, 0.42, 4.26, 0.03, 0.15, 1.08, 0.98, 0.16, 1.13, 1.06, 0.05, 0.05, 0.03, 0.03, 2.68, 0.19, 0.49, 0.67, 0.89, 0.11, 0.0, 0.03, 0.0, 0.4, 0.0, 0.0, 0.01, 0.07, 0.04, 0.31, 0.01, 0.04], "other_optical_frequencies_cm-1": [111, 162, 205, 280, 467, 611], "highest_polar_longitudinal_frequency_cm-1": 885}, "structure": {"cell": {"a": 10.076, "b": 3.738, "c": 9.78}, "sites": [["Mg", "2a", 0, 0, 0], ["Fe", "2b", 0.5, 0, 0.3873], ["Ti", "4c", 0.1814, 0, 0.3276], ["Ti", "4c", 0.3149, 0, 0.0607], ["O", "2a", 0, 0, 0.4122], ["O", "2b", 0.5, 0, 0.9891], ["O", "4c", 0.1363, 0, 0.1487], ["O", "4c", 0.1868, 0, 0.8817], ["O", "4c", 0.3074, 0, 0.5085], ["O", "4c", 0.3605, 0, 0.241]], "relaxed_in": "r²SCAN+U (U = 2.5 eV on Fe and 1.4 eV on Ti)", "starting_structure": "a calculated one from the Materials Project"}, "ground_state": {"method": "r²SCAN+U", "program": "dft", "energy_above_hull_meV_per_atom": 1, "magnetic_order": "antiferromagnetic"}, "notes_on_the_results": {"notes": ["Of the 17.1 that the ions add to the mean permittivity, 4.26 comes from the vibration at 265 cm⁻¹ (kinetic energy 61% O and 36% Ti) and 2.68 from that at 392 cm⁻¹ (82% O). The lowest vibration that adds 0.1 or more is at 190 cm⁻¹ (63% Ti and 28% Fe), and adds 0.49. The polar vibrations' mean frequency, weighted by what each adds and taken over inverse squares, is 299 cm⁻¹.", "The lowest optical vibration's kinetic energy is 66% Ti and 34% O, and the highest one's 90% O.", "Where the gap without exact exchange is narrow or closed, as it is here, HSE06's electronic permittivity can be far off.", "For comparison, the crystal was relaxed again and calculated wholly in PBEsol, with a U of 3.5 eV on Fe. Its volume there is 1.2% smaller. Its gap on the k-mesh is then 1.37 eV. That gives a mean electronic permittivity of 5.64 and a static one of 25.9, with the lowest vibration at 104 cm⁻¹. That relaxation, and any run in PBEsol with phonons or Berry phases, count in this record's times, but not in its values."]}, "run_times": {"this_property": ["r²SCAN+U finite-difference Γ-point phonons with their ground state (32 atoms, 81 k-points, spin-polarised): 41 min on 16 vCPUs (AMD EPYC).", "r²SCAN+U single point with Berry-phase polarisation, 53 runs (32 atoms, 7×7×7 k-mesh, spin-polarised): 95 s to 5.5 min each on 16 vCPUs, summing to 3.7 h.", "HSE06 single point (32 atoms, 36 k-points, spin-polarised): 18 min on 16 vCPUs (AMD EPYC).", "HSE06 DFPT permittivity and Born charges with their ground state (32 atoms, 36 k-points, further k-points of its own for the field's response, spin-polarised): 30 min on 32 vCPUs (Intel Xeon).", "PBEsol+U single point, 3 runs (32 atoms, spin-polarised): from 65 s (36 k-points) to 95 s (108 k-points) on 4 vCPUs (Intel Xeon), summing to 3.8 min.", "PBEsol+U search for the lowest filling of the orbitals (32 atoms, 6 k-points, spin-polarised, light settings): 48 s on 4 vCPUs (Intel Xeon 6975P-C).", "PBEsol+U relaxation (32 atoms, 36 k-points, spin-polarised, 6 steps): 45 s on 16 vCPUs (Intel Xeon).", "PBEsol+U single point with band energies, 2 runs (32 atoms, 108 k-points, spin-polarised): 4 s (bands at 37 k-points) and 5 s (bands at 73 k-points) on one H100 GPU.", "PBEsol+U DFPT Γ-point phonons, permittivity and Born charges with their ground state (32 atoms, 81 k-points, further k-points of its own for the field's response, spin-polarised): 6.5 min on 16 vCPUs (AMD EPYC).", "Together these used 92 vCPU-hours and 10 s of an H100."]}}